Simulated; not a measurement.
{"formula": "C8H12FN7O3", "space_group": "P-1", "property": "effective masses", "method": {"name": "r²SCAN+rVV10 without spin–orbit coupling or phonons, as the bare bands' conductivity masses, averaged over each edge's carriers at 300 K", "program": "The DFT code and BoltzTraP2 26.3.1"}, "notes": ["A carrier's mass is the harmonic mean over directions.", "The distance to the next band is the least at one k-point, among the states within 0.1 eV of the edge.", "A density-of-states mass gives the effective density of states at 300 K, and can lie under the conductivity mass where a band isn't parabolic.", "Coordinates of k are in the reciprocal axes of the conventional cell.", "The remaining notes are on the crystal's structure and ground state.", "In a crystal of molecules, the gap in r²SCAN+rVV10 was typically 35 to 45% narrower than by G₀W₀ in our tests."], "values": {"electron_mass_mₑ": 15, "electron_masses_by_direction_mₑ": {"at 7° from [101]": 12, "at 19° from the normal to the ac plane": 13, "at 19° from [10−1]": 22}, "electron_density_of_states_mass_mₑ": 8.1, "effective_density_of_conduction_states_at_300_K_per_cm3": 5.7e+20, "conduction_bottom_at": "zone-boundary point k = (0.5, 0, 0)", "distance_to_the_next_conduction_band_eV": 0.0, "hole_mass_mₑ": 14, "hole_masses_by_direction_mₑ": {"at 9° from the normal to the ab plane": 8.3, "at 5° from [110]": 16, "at 8° from [1−10]": 28}, "hole_density_of_states_mass_mₑ": 11, "effective_density_of_valence_states_at_300_K_per_cm3": 9e+20, "valence_top_at": "near k = (0.35, 0.37, 0.5)", "distance_to_the_next_valence_band_eV": 0.0}, "structure": {"cell": {"a": 8.216, "b": 9.204, "c": 9.194, "alpha": 62.15, "beta": 63.11, "gamma": 66.77}, "sites": [["C", "2i", -0.008, 0.1415, 0.1446], ["C", "2i", 0.0283, 0.8686, 0.3368], ["C", "2i", 0.11, 0.1778, 0.1886], ["C", "2i", 0.1982, 0.0479, 0.3062], ["C", "2i", 0.2857, 0.4682, 0.6917], ["C", "2i", 0.445, 0.5089, 0.2295], ["C", "2i", 0.4626, 0.6336, 0.658], ["C", "2i", 0.4853, 0.6605, 0.1649], ["H", "2i", 0.0267, 0.6474, 0.0717], ["H", "2i", 0.0502, 0.6247, 0.5085], ["H", "2i", 0.0889, 0.3112, 0.6209], ["H", "2i", 0.138, 0.3017, 0.1312], ["H", "2i", 0.1519, 0.7856, 0.0147], ["H", "2i", 0.2137, 0.7953, 0.4682], ["H", "2i", 0.2331, 0.0222, 0.8332], ["H", "2i", 0.3512, 0.2134, 0.8365], ["H", "2i", 0.4019, 0.1991, 0.3816], ["H", "2i", 0.419, 0.775, 0.0799], ["H", "2i", 0.4307, 0.8818, 0.5118], ["H", "2i", 0.4512, 0.9771, 0.7921], ["O", "2i", 0.1547, 0.4521, 0.6696], ["O", "2i", 0.3167, 0.0564, 0.3529], ["O", "2i", 0.3306, 0.0102, 0.8759], ["N", "2i", 0.007, 0.284, 0.5853], ["N", "2i", 0.0517, 0.0107, 0.7798], ["N", "2i", 0.0907, 0.7408, 0.9754], ["N", "2i", 0.1521, 0.8937, 0.3778], ["N", "2i", 0.3324, 0.6173, 0.6206], ["N", "2i", 0.3819, 0.3287, 0.7935], ["N", "2i", 0.504, 0.7824, 0.5889], ["F", "2i", 0.3175, 0.4876, 0.1917]], "relaxed_in": "r²SCAN+rVV10", "starting_structure": "a measured one from the Crystallography Open Database"}, "ground_state": {"method": "r²SCAN+rVV10", "program": "dft", "energy_above_hull_meV_per_atom": 121, "magnetic_order": "none"}, "notes_on_the_results": {"notes": ["The remaining notes are on the crystal's structure and ground state.", "Its volume ends 7% smaller than in the measured structure from which it began. The calculation leaves out thermal and zero-point expansion."], "on_the_method": {"known_error": "We have no test on crystals of molecules or on bands as narrow as its electrons' and holes', whose masses depend strongly on the functional, and whose real carriers often hop as small polarons."}}, "run_times": {"this_property": ["r²SCAN+rVV10 single point with band energies, 6 runs (62 atoms, 3×3×3 k-mesh): from 18 s (bands at 1 k-point) to 44 s (bands at 298 k-points) on 16 vCPUs, summing to 2.9 min.", "BoltzTraP2, band interpolation and Boltzmann transport (62 atoms, 5 bands, 335 irreducible k-points): 6 s on 4 vCPUs (AMD EPYC).", "Together these used 47 vCPU-minutes."]}}